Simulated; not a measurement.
{"formula": "La3GdCu2O8", "space_group": "P4mm", "property": "orbital make-up of the electronic states", "method": {"name": "r²SCAN+U (U = 3 eV on Cu), with Löwdin's projections of the states", "program": "our DFT code", "known_error": "In our tests on eleven compounds of Cr to Ni, VASP's U, which acts on other orbitals than our DFT code's, gave the d states 1 to 9 points more of the valence edge, in one made the lowest empty state another band's, and moved the d states' centre up by up to 0.4 eV and the anion's p down by up to 0.6 in the five where those were compared, while another choice of orbitals often changes a share by 10 to 60% of itself."}, "notes": ["Our DFT code projects the states on free atoms' orbitals, made orthogonal by Löwdin's method, and our own script averages over energy, so counts and shares are approximate.", "A shell's centre is the mean energy of the middle 80% of its filled states, over all its element's atoms, and its marks are the means around their 10% and 90% points. Its count includes its share of the bonds, so a formally empty shell has one too.", "What a shell has below the lowest energy that is counted, as in the 2s bands of N, O and F, is left out, so its count can be short.", "r²SCAN puts Gd's filled 4f states about 3 eV too high, and its empty ones too low.", "Energies are from the valence-band top, and states are counted down to −12 eV. A shell may have gaps between its marks, so its centre is a mean and needn't be a level. Weight in a distant band can pull a mark far out, and the centre too.", "The U lowers the filled states of the shell that it acts on and raises the empty ones, so these figures depend on its size.", "The shares of the highest filled and the lowest empty state are means over any states that are degenerate with them. Those within 0.3 eV can differ, since a flatter band nearby can outweigh that state.", "The rest of the states lies in shells that aren't named, such as most elements' outer s, or in no orbital, as between the atoms. Most metals' empty p shells aren't projected on, so their neighbours' counts and shares take in part of that weight.", "The d shells of La and Gd are wide enough to take in part of the neighbours' states, so their weight in the filled states can be too high.", "The f shell of La is empty in the free atom, so its count is mixed in from other states, and its weight in the filled states depends much on the projection.", "These states are calculated without spin–orbit coupling, which would split Gd 4f.", "The remaining notes are on the crystal's structure and ground state.", "In our tests on ten oxides and oxychlorides of divalent Cu, the gap in r²SCAN with a U missed measured ones by 0.4 eV on average, and was from 1.0 too narrow to 0.4 too wide.", "r²SCAN+U can choose the wrong magnetic order, or give one to a crystal that really has none."], "caution": "The crystal's structure or ground state is in some doubt; see the notes after the results.", "structure": {"cell": {"a": 3.97, "c": 12.412}, "sites": [["La", "1a", 0, 0, 0], ["La", "1a", 0, 0, 0.3018], ["La", "1b", 0.5, 0.5, 0.5097], ["Gd", "1b", 0.5, 0.5, 0.8024], ["Cu", "1a", 0, 0, 0.6631], ["Cu", "1b", 0.5, 0.5, 0.1508], ["O", "2c", 0.5, 0, 0.1505], ["O", "2c", 0.5, 0, 0.4054], ["O", "2c", 0.5, 0, 0.6608], ["O", "2c", 0.5, 0, 0.8959]], "relaxed_in": "r²SCAN+U (U = 3 eV on Cu)", "starting_structure": "a guess, made by putting other elements into another crystal's structure, and relaxing or resizing it with learned potentials"}, "values": {"filled_shells": {"La 5d": {"electrons_per_atom": 1.2, "centre_eV": -2.15, "lower_mark_eV": -3.8, "upper_mark_eV": -1.0}, "La 4f": {"electrons_per_atom": 0.2, "centre_eV": -1.13, "lower_mark_eV": -2.6, "upper_mark_eV": -0.4}, "Gd 5d": {"electrons_per_atom": 1.2, "centre_eV": -2.2, "lower_mark_eV": -3.9, "upper_mark_eV": -0.9}, "Gd 4f": {"electrons_per_atom": 7.1, "centre_eV": -2.3, "lower_mark_eV": -2.6, "upper_mark_eV": -1.6}, "Cu 3d": {"electrons_per_atom": 9.3, "centre_eV": -3.87, "lower_mark_eV": -5.3, "upper_mark_eV": -1.8}, "O 2p": {"electrons_per_atom": 4.8, "centre_eV": -1.73, "lower_mark_eV": -4.2, "upper_mark_eV": -0.5}}, "shares_within_0.3_eV_of_the_valence_band_top_percent": {"O 2p": 87, "Cu 3d": 3, "La 4f": 2, "Gd 4f": 2, "La 5d": 1, "the rest": 4}, "shares_within_0.3_eV_of_the_conduction_band_bottom_percent": {"Cu 3d": 66, "O 2p": 17, "La 5d": 1, "the rest": 16}, "shares_of_the_highest_filled_state_percent": {"O 2p": 82, "Cu 3d": 13, "Gd 4f": 1, "La 4f": 1, "the rest": 3}, "shares_of_the_lowest_empty_state_percent": {"Cu 3d": 68, "O 2p": 12, "La 5d": 1, "the rest": 18}}, "ground_state": {"method": "r²SCAN+U", "program": "our DFT code", "energy_above_hull_meV_per_atom": 7, "magnetic_order": "antiferromagnetic"}, "notes_on_the_results": {"notes": ["The remaining notes are on the crystal's structure and ground state.", "The electrons with a U may settle in several states, and this is the lowest that a search found in this cell."]}, "run_times": {"this_property": ["Our DFT code, r²SCAN+U single point with density of states (28 atoms, 75 k-points, 500-point k-mesh for the density of states, spin-polarised): 9.6 min on 16 vCPUs (Intel Xeon)."]}}